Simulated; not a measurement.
{"formula": "MgZn2TeO6", "space_group": "C2/c", "property": "elastic stiffness", "method": {"name": "r²SCAN, from the stresses under strains of about 1% with the atoms relaxed, at 0 K", "program": "dft", "known_error": "In our tests of r²SCAN on semiconductors and insulators without moments, the bulk modulus was typically 6% from the measured one (167 crystals), and the shear modulus 4%, mostly too high (57)."}, "notes": ["The constants are the independent ones, in Voigt's notation, with x along a and y in the plane of a and b.", "The first three moduli are a polycrystal's, as Hill's means of Reuss's and Voigt's bounds, and they give the sound speeds and the Debye temperature. The hydrostatic bulk modulus is a single crystal's, in the limit of zero pressure. The minimum conductivity is Cahill's estimate of what vibrations alone would carry in the same solid fully disordered, at high temperature, and isn't the crystal's.", "An elastically stable crystal can still have unstable vibrations.", "The values leave out spin–orbit coupling.", "The remaining notes are on the crystal's structure and ground state.", "The gap of an oxide of Zn, Cd, In or tetravalent Sn in r²SCAN is often half the real one."], "caution": "Some of these results are doubtful; see the notes after them.", "values": {"bulk_modulus_GPa": 98.1, "shear_modulus_GPa": 35.6, "young_modulus_GPa": 95.3, "poisson_ratio": 0.34, "elastically_stable": true, "elastic_constants_GPa": {"C11": 187, "C12": 124, "C13": 76.0, "C22": 218, "C23": 78.2, "C33": 85.1, "C44": 50.3, "C55": 36.7, "C66": 46.8, "C15": 40.4, "C25": 10.5, "C35": 9.0, "C46": -17.2}, "density_g_per_cm3": 5.02, "hydrostatic_bulk_modulus_GPa": 79.8, "bulk_modulus_bounds_GPa": [79.8, 116], "shear_modulus_bounds_GPa": [30.3, 40.9], "universal_anisotropy_index": 2.2, "bulk_over_shear_modulus": 2.76, "young_moduli_along_x_y_z_GPa": [71.0, 116, 47.9], "linear_compressibilities_along_x_y_z_per_TPa": [2.41, -0.26, 10.4], "longitudinal_sound_speed_km_per_s": 5.38, "transverse_sound_speed_km_per_s": 2.66, "mean_sound_speed_km_per_s": 2.99, "debye_temperature_K": 383, "minimum_lattice_thermal_conductivity_W_per_m_K": 1.1}, "structure": {"cell": {"a": 10.676, "b": 8.865, "c": 5.637, "beta": 110.11}, "sites": [["Mg", "4e", 0, 0.0944, 0.25], ["Zn", "8f", 0.2052, 0.4227, 0.1463], ["Te", "4e", 0, 0.7435, 0.25], ["O", "8f", 0.0877, 0.2493, 0.1061], ["O", "8f", 0.1054, 0.089, 0.6781], ["O", "8f", 0.1362, 0.4029, 0.7661]], "relaxed_in": "r²SCAN", "starting_structure": "a calculated one from the Alexandria database"}, "ground_state": {"method": "r²SCAN", "program": "dft", "energy_above_hull_meV_per_atom": 89, "magnetic_order": "none"}, "notes_on_the_results": {"notes": ["The crystal is so anisotropic that its polycrystal's bulk modulus, and what follows from that, is only a rough guide.", "The remaining notes are on the crystal's structure and ground state.", "The crystal lies 89 meV per atom above another structure of this formula, one built by analogy with a form of Zn₂CoTeO₆, in space group C2/c too but with its atoms arranged differently."]}, "run_times": {"this_property": ["r²SCAN relaxation in a fixed cell for the elastic constants, 9 runs (20 atoms, 75 k-points): from 17 s (2 steps) to 37 s (5 steps) on 16 vCPUs (Intel Xeon), summing to 3.7 min."]}}